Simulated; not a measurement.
{"formula": "Rb4CuSi2O7", "space_group": "P-1", "property": "refractive index and optical absorption", "method": {"name": "r²SCAN by independent particles, moved to HSE06's gap, without excitons, local fields, phonons or spin–orbit coupling", "program": "dft", "known_error": "We have no test on magnets, and in our tests on 54 other crystals with direct gaps over 1.2 eV, it missed the refractive index measured below the gap by 3% on average."}, "notes": ["The onsets share the error of HSE06's gap. In our tests on nine magnetic oxides of copper, HSE06's gap was always wider than the measured one, by 1.4 eV on average.", "The remaining notes are on the crystal's structure and ground state.", "r²SCAN can choose the wrong magnetic order, or give one to a crystal that really has none."], "caution": "Some of these results are doubtful; see the notes after them.", "structure": {"cell": {"a": 6.279, "b": 7.131, "c": 7.156, "alpha": 114.57, "beta": 100.43, "gamma": 107.86}, "sites": [["Rb", "2i", 0.1804, 0.4204, 0.7791], ["Rb", "2i", 0.4357, 0.9567, 0.7235], ["Cu", "1a", 0, 0, 0], ["Si", "2i", 0.2825, 0.4202, 0.275], ["O", "1h", 0.5, 0.5, 0.5], ["O", "2i", 0.0245, 0.2599, 0.267], ["O", "2i", 0.2957, 0.6415, 0.2628], ["O", "2i", 0.3133, 0.2296, 0.0638]], "relaxed_in": "r²SCAN", "starting_structure": "a calculated one from the Materials Project"}, "values": {"refractive_index_at_long_wavelengths": 1.57, "electronic_permittivity": 2.47, "refractive_index_at_589_nm": 1.59, "refractive_index_at_589_nm_by_polarisation": {"at 35° from c": 1.55, "at 24° from a": 1.57, "at 49° from b": 1.64}, "birefringence_at_long_wavelengths": 0.081, "birefringence_at_589_nm": 0.094, "abbe_number": 47, "onset_of_direct_absorption_at_1_per_μm_eV": 3.83, "onset_above_band_gap_eV": 0.02, "onset_of_direct_absorption_at_10_per_μm_eV": 5.12, "direct_absorption_at_589_nm_per_μm": 0, "efficiency_of_an_ideal_solar_cell_0.5_μm_thick_by_direct_absorption_percent": 0.1}, "ground_state": {"method": "r²SCAN", "program": "dft", "energy_above_hull_meV_per_atom": 1, "magnetic_order": "antiferromagnetic"}, "notes_on_the_results": {"notes": ["Every transition is moved up by 2.11 eV, which makes the least direct gap 3.83 eV, as in HSE06. The band gap in HSE06 is 3.81 eV, and without phonons nothing is absorbed between the two.", "The transition across r²SCAN's least direct gap is forbidden or nearly so: its Kane energy 2|p|²/m is under 0.01 eV. No transition at that point up to 3.0 eV higher has a mean Kane energy of 1 eV.", "Some polarisation reaches 1 per μm at 3.83 eV, and each has done so by 4.94 eV. But they don't all reach it at once until 6.87 eV.", "Up to 11 eV, the mean ε₂, smoothed, has 7 peaks, of which the lowest in energy and the most prominent are 0.80 at 5.2 eV, 1.5 at 5.7 eV, 0.34 at 6.4 eV and 0.92 at 7.9 eV.", "The shift exceeds the gap that it corrects, so the strength of the absorption near the edge is uncertain. Where that absorption is strong, the index is uncertain too, even at long wavelengths. In a magnet one shift for all transitions is crude, and those within an ion's own shell, which colour many such crystals, are missing.", "The remaining notes are on the crystal's structure and ground state.", "Without a U, the gap in r²SCAN of a compound with moments on an open d shell can be several times too narrow."]}, "run_times": {"this_property": ["HSE06 single point with band energies (28 atoms, 18 k-points, bands at 6 k-points, spin-polarised): 49 s on 32 vCPUs (AMD EPYC).", "r²SCAN single point with independent-particle optics, 2 runs (28 atoms, 90 k-points, spin-polarised): 54 s (1 k-point for the optics, 44 empty bands) and 37 min (102 empty bands) on 16 vCPUs (AMD EPYC).", "Together these used 11 vCPU-hours."]}}